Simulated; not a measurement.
{"formula": "La12Co6Ni", "space_group": "Im-3", "property": "electric field gradients and quadrupole couplings", "method": {"name": "r²SCAN", "program": "our DFT code", "known_error": "In our tests on 74 crystals, none a known magnet or with a U, 83 quadrupole couplings lay typically 10% from the measured ones, but small ones can be far off, and in four salts with nearly degenerate d orbitals Fe's Mössbauer splittings were mostly 1.6 to 3 times too large."}, "notes": ["The gradients are for atoms at rest. Vzz is the tensor's principal value of largest size. A coupling is the size of eQVzz/h, for the isotope's tabulated quadrupole moment Q (Stone, IAEA, INDC(NDS)-0833, 2021).", "The gradient at Ni is less sure than the known error says. In our repeats of gradients over 0.3 × 10²¹ V/m² that passed our other checks, our DFT code's and VASP's sizes differed by over a quarter at 17 of 48 sites of Ni and 12 of 44 of Ir, against 4% of all others.", "The remaining notes are on the crystal's structure and ground state.", "r²SCAN puts the magnetic metals Cr, Fe and Co too low in energy beside many of their compounds, so one that has been made can seem unstable, most of all where that element is among its competing phases.", "r²SCAN can give a metal moments that are too large, or that the real one lacks, and can choose the wrong order."], "caution": "Some of these results are doubtful; see the notes after them.", "structure": {"cell": {"a": 10.051}, "sites": [["La", "24g", 0, 0.1893, 0.3047], ["Co", "12e", 0.1135, 0, 0.5], ["Ni", "2a", 0, 0, 0]], "relaxed_in": "r²SCAN", "starting_structure": "a guess, made by putting other elements into a known structure and scaling its cell"}, "values": {"sites": {"La": {"Vzz_1e21_V_per_m2": -8.47, "asymmetry": 0.54, "isotope": "139La", "quadrupole_coupling_size_MHz": 42.2, "highest_NQR_line_MHz": 8.76}, "Co": {"Vzz_1e21_V_per_m2": -2.92, "asymmetry": 0.16, "Vzz_axis": "along ⟨100⟩", "isotope": "59Co", "quadrupole_coupling_size_MHz": 29.6, "highest_NQR_line_MHz": 6.33}, "Ni": {"Vzz_1e21_V_per_m2": -0.1, "asymmetry": 0.81, "isotope": "61Ni", "quadrupole_coupling_size_MHz": 0.41, "highest_NQR_line_MHz": 0.226}}}, "ground_state": {"method": "r²SCAN", "program": "our DFT code", "energy_above_hull_meV_per_atom": 130, "magnetic_order": "ferrimagnetic", "kind_of_order_is_decided_in_this_method": false}, "notes_on_the_results": {"notes": ["By Löwdin's projections, Co's d orbitals hold 7.92 electrons, and dxy + dx²−y² − (dxz + dyz)/2 − dz² is −0.01, with z along the axis of Vzz. These counts move charge from anions to cations, so they compare only between sites with like neighbours, and to about 0.03 electron. A positive imbalance makes Vzz more positive, but uneven p orbitals, which aren't counted, often outweigh it.", "At La and Ni, a coarser mesh of k-points may change the gradient by up to a quarter, or by 0.04 × 10²¹ V/m² where it is small.", "The gradients are those of the magnetic state, whose order, uneven filling of the orbitals or slight distortion can give a site a gradient or an asymmetry that the structure's symmetry forbids. Where it makes a site's atoms differ, the largest is given. Vzz runs from −2.92 to −2.21 at Co and from −8.47 to −7.91 at La. An NQR line leaves out the hyperfine field of that order, which would split it.", "Where the asymmetry is near 1, Vzz's sign and axis say little.", "The remaining notes are on the crystal's structure and ground state.", "The magnetic order is undecided, since the lowest states are too close to rank with confidence.", "A non-collinear magnetic order, of which none was calculated, is likely to be lower."]}, "run_times": {"this_property": ["Our DFT code, r²SCAN single point with electric field gradients, 2 runs (19 atoms, spin-polarised): 1.9 min (6×6×6 k-mesh) and 8.4 min (8×8×8 k-mesh) on 16 vCPUs.", "Our DFT code, r²SCAN single point (19 atoms, 6×6×6 k-mesh, spin-polarised): 4.7 min on 16 vCPUs (Intel Xeon).", "Together these used 4.0 vCPU-hours."]}}